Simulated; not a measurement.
{"material": "amorphous Si₆₄N₁₆H₁₅O₅ at 2.135 g/cm³", "family": "covalent amorphous films", "design": {"base": "Si", "second": "N", "second_percent": 16, "third": "O", "third_percent": 5, "fourth": "H", "fourth_percent": 15, "packing": 88}, "nominal_atomic_percent": {"H": 15.0, "N": 16.0, "O": 5.0, "Si": 64.0}, "method": "One cell of this glass, which learned potentials quenched from the melt and DFT then relaxed. One cell's values scatter about the glass's. Springs hindered gas molecules from forming while it was hot, and O from bonding to C or H. The density is an input. So fast a quench leaves far more dangling bonds than a real film has, and the composition may really crystallise or unmix. VASP then calculated the cells in r²SCAN+rVV10 at one k-point, without spin. A cell counts as relaxed if no force is over 0.15 eV/Å. A learned potential proposes how the ions follow a strain or a field, and directions in which it slides are pinned. That can leave one cell's modulus a fifth too high. The moduli are Voigt's averages, an upper bound. Neighbours are counted within 0.4 Å of the sum of their covalent radii but not across four-membered rings, and their means are over the atoms other than hydrogen. The mean bond length averages each kind of bond's median, and leaves out bonds to hydrogen. The formation energy is from the elements' crystals and molecules, whose runs had their own cutoff and k-meshes, with no correction. The electrons' responses are plain r²SCAN's. The spectrum is of independent electrons on a finer mesh, with the empty bands raised by HSE06's shift. The index is at 633 nm, from ε∞ in a finite field, with that spectrum's dispersion. A defect's absorption can pull a cell's index below √ε∞.", "check_against_measurements": {"summary": "Against measurements on deposited films, at their measured densities, this method's mean error, and its root-mean-square error in a change, were: Young's modulus 15% high and 31% (9 cases, and 4 with no value); index 31% high and 76% (10 cases, and 7 with no value); dielectric constant κ 4% low and 23% (13 cases, and 1 with no value). Over amorphous materials of all sorts, they were 1% high and 2% for 50 bond lengths, and 1% high and 13% for 53 coordination numbers. The index did no better than predicting no change. No formation energy or thermal conductivity was compared.", "properties": {"Young's modulus": {"bar": "missed, with an error in a change of 31%, against a bar of 22% and 143% for predicting no change", "least_change_taken_as_resolved": "37%"}, "dielectric constant κ": {"bar": "missed, with an error in a change of 23%, against a bar of 15% and 40% for predicting no change", "least_change_taken_as_resolved": "27%"}, "mean bond length": {"bar": "missed, with an error in a change of 2.7% among films, against a bar of 2% and 22% for predicting no change", "least_change_taken_as_resolved": "4%"}, "mean coordination number": {"bar": "missed, with an error in a change of 13% (15% among films), against a bar of 10% and 69% for predicting no change", "least_change_taken_as_resolved": "17%"}}, "failed": {"refractive index": "an error in a change of 76%, against a bar of 3.5% and 18% for predicting no change"}}, "atoms_in_the_cell": {"H": 16, "N": 18, "O": 6, "Si": 71}, "density_g_per_cm3": 2.135, "youngs_modulus_gpa": 100.733, "mean_coordination": 3.642, "mean_bond_length_angstrom": 2.129, "formation_energy_ev_per_atom": -0.346, "pressure_gpa": -3.302, "bulk_modulus_gpa": 57.06, "shear_modulus_gpa": 41.771, "failures": [], "structure_from_the_learned_potential": {"cubic_cell_side_angstrom": 12.241, "positions_angstrom": {"H": [[12.163, 8.43, 0.298], [1.439, 3.514, 1.079], [6.184, 7.573, 12.043], [3.348, 5.622, 1.8], [9.332, 3.228, 11.303], [0.175, 5.025, 11.714], [0.165, 2.036, 11.895], [10.836, 1.189, 4.141], [7.867, 9.621, 11.862], [6.048, 10.745, 10.38], [10.708, 0.428, 11.002], [6.682, 5.3, 11.406], [3.408, 9.973, 0.621], [2.947, 3.172, 10.409], [4.495, 3.194, 0.088], [9.111, 3.655, 1.481]], "N": [[0.716, 11.001, 12.232], [3.748, 8.118, 2.327], [6.565, 0.153, 3.199], [8.158, 12.102, 11.226], [1.615, 10.31, 2.432], [11.312, 11.889, 2.097], [4.44, 1.03, 1.547], [5.978, 11.161, 0.632], [8.885, 1.424, 2.472], [6.997, 2.177, 0.388], [7.645, 2.176, 9.659], [1.495, 0.959, 1.667], [11.408, 2.573, 2.025], [5.478, 0.959, 11.088], [8.609, 11.034, 1.66], [4.269, 10.849, 2.962], [6.845, 3.973, 2.523], [3.622, 11.089, 10.796]], "O": [[11.322, 5.354, 9.474], [2.644, 7.156, 0.012], [3.682, 7.737, 9.911], [1.235, 6.678, 10.115], [1.699, 9.158, 10.757], [8.724, 4.812, 9.442]], "Si": [[6.458, 4.57, 5.693], [9.664, 11.869, 10.284], [9.095, 10.885, 4.976], [1.67, 5.153, 4.09], [4.978, 7.324, 3.398], [5.525, 7.617, 7.363], [0.714, 5.015, 6.218], [4.59, 5.533, 6.74], [3.169, 3.332, 3.718], [10.277, 10.456, 1.731], [9.566, 3.643, 4.863], [8.574, 5.722, 5.285], [5.639, 3.529, 3.749], [7.129, 10.25, 6.423], [12.046, 7.208, 6.429], [0.561, 6.76, 2.713], [2.768, 2.31, 5.866], [7.67, 10.94, 0.225], [3.738, 11.013, 8.955], [7.889, 2.735, 1.744], [11.338, 3.31, 6.338], [9.237, 7.237, 0.018], [3.262, 9.774, 2.062], [0.482, 1.433, 6.295], [3.434, 6.492, 4.926], [9.625, 6.942, 7.002], [6.145, 1.356, 4.45], [10.63, 1.163, 2.683], [2.982, 1.293, 2.544], [9.844, 5.971, 9.119], [10.674, 2.408, 8.431], [7.814, 8.37, 7.887], [3.256, 11.768, 4.143], [7.053, 6.401, 0.097], [7.192, 1.299, 11.09], [12.188, 10.29, 7.979], [9.606, 0.384, 8.054], [11.002, 11.667, 6.409], [2.319, 7.677, 10.778], [5.193, 11.508, 11.317], [9.192, 8.053, 9.989], [0.588, 2.313, 1.041], [8.847, 6.896, 3.231], [5.224, 1.932, 0.284], [9.913, 9.057, 3.633], [10.629, 6.14, 1.791], [1.898, 3.538, 9.415], [0.492, 5.237, 10.277], [1.449, 11.78, 8.944], [2.686, 6.94, 1.613], [1.893, 10.786, 10.971], [8.23, 12.106, 2.981], [2.697, 4.2, 7.338], [5.351, 11.862, 2.087], [5.687, 11.91, 7.627], [6.814, 5.832, 2.334], [4.432, 0.61, 5.855], [10.475, 3.928, 2.568], [0.763, 11.613, 1.593], [1.436, 10.148, 4.21], [0.657, 1.708, 8.66], [3.68, 8.62, 8.482], [9.016, 3.245, 9.847], [5.43, 8.815, 5.307], [2.976, 8.803, 5.384], [10.753, 9.781, 9.934], [7.619, 2.498, 5.941], [12.051, 8.371, 4.349], [7.479, 1.323, 8.058], [11.648, 9.767, 12.109], [1.551, 8.627, 7.308]]}}, "structure_relaxed_by_dft": {"cubic_cell_side_angstrom": 12.241, "positions_angstrom": {"H": [[12.156, 8.42, 0.331], [1.437, 3.523, 1.046], [6.001, 7.536, 11.977], [3.3, 5.59, 1.783], [9.354, 3.198, 11.324], [0.206, 5.05, 11.711], [0.13, 2.017, 11.895], [10.832, 1.19, 4.178], [7.872, 9.588, 11.854], [6.052, 10.708, 10.395], [10.719, 0.412, 11.035], [6.893, 5.388, 11.342], [3.409, 9.979, 0.595], [2.915, 3.154, 10.421], [4.491, 3.198, 0.108], [9.119, 3.68, 1.414]], "N": [[0.72, 11.001, 12.235], [3.712, 8.097, 2.321], [6.555, 0.155, 3.198], [8.163, 12.087, 11.236], [1.614, 10.309, 2.429], [11.309, 11.896, 2.104], [4.445, 1.021, 1.559], [5.984, 11.139, 0.64], [8.888, 1.434, 2.479], [7.005, 2.174, 0.406], [7.66, 2.169, 9.67], [1.494, 0.966, 1.666], [11.428, 2.577, 2.059], [5.491, 0.944, 11.118], [8.615, 11.047, 1.657], [4.253, 10.839, 2.953], [6.861, 4.022, 2.51], [3.618, 11.093, 10.797]], "O": [[11.32, 5.344, 9.47], [2.587, 7.152, 0.004], [3.687, 7.761, 9.931], [1.246, 6.681, 10.062], [1.679, 9.162, 10.743], [8.743, 4.803, 9.431]], "Si": [[6.484, 4.551, 5.704], [9.674, 11.866, 10.306], [9.116, 10.902, 4.971], [1.645, 5.151, 4.079], [4.976, 7.329, 3.395], [5.527, 7.607, 7.346], [0.714, 4.994, 6.226], [4.603, 5.518, 6.745], [3.173, 3.348, 3.696], [10.281, 10.449, 1.734], [9.565, 3.584, 4.864], [8.608, 5.682, 5.239], [5.648, 3.558, 3.739], [7.136, 10.228, 6.426], [12.058, 7.197, 6.415], [0.507, 6.743, 2.677], [2.767, 2.307, 5.837], [7.673, 10.921, 0.231], [3.733, 11.024, 8.941], [7.911, 2.77, 1.743], [11.329, 3.301, 6.364], [9.108, 7.65, 0.19], [3.256, 9.76, 2.039], [0.486, 1.426, 6.287], [3.443, 6.463, 4.92], [9.641, 6.891, 6.965], [6.128, 1.365, 4.435], [10.639, 1.17, 2.712], [2.979, 1.296, 2.541], [9.852, 5.982, 9.079], [10.681, 2.397, 8.455], [7.843, 8.326, 7.894], [3.247, 11.77, 4.145], [7.044, 6.517, 0.061], [7.204, 1.294, 11.11], [12.187, 10.29, 8.016], [9.612, 0.375, 8.081], [11.011, 11.676, 6.437], [2.302, 7.68, 10.769], [5.196, 11.492, 11.322], [9.185, 8.02, 10.02], [0.581, 2.315, 1.038], [8.871, 6.896, 3.233], [5.231, 1.936, 0.301], [9.915, 9.043, 3.647], [10.582, 6.137, 1.702], [1.897, 3.537, 9.4], [0.499, 5.241, 10.261], [1.436, 11.789, 8.965], [2.64, 6.915, 1.605], [1.892, 10.783, 10.98], [8.225, 12.118, 2.981], [2.71, 4.185, 7.325], [5.345, 11.845, 2.087], [5.685, 11.917, 7.637], [6.853, 5.877, 2.294], [4.434, 0.605, 5.853], [10.531, 3.955, 2.595], [0.757, 11.618, 1.594], [1.471, 10.114, 4.2], [0.663, 1.703, 8.655], [3.692, 8.618, 8.499], [9.032, 3.244, 9.867], [5.398, 8.839, 5.313], [2.954, 8.756, 5.378], [10.737, 9.772, 9.942], [7.617, 2.458, 5.948], [12.062, 8.343, 4.337], [7.485, 1.311, 8.071], [11.659, 9.752, 12.116], [1.548, 8.623, 7.332]]}}, "run_times": ["melt and quenches on learned NEPs in LAMMPS, and an anneal on PET-MAD-S 1.6, 6 runs (109 to 114 atoms): 4,905 to 5,211 s each on 4 vCPUs (AMD EPYC).", "r²SCAN+rVV10 relaxation in VASP, 6 runs (109 to 114 atoms): 392 to 1,427 s each on 16 vCPUs (AMD EPYC, Intel Xeon).", "r²SCAN response to a field in VASP, with no result: 109 s on 16 vCPUs (AMD EPYC).", "r²SCAN+rVV10 elastic constants in VASP, 6 runs (109 to 114 atoms): 1,155 to 1,651 s each on 16 vCPUs (AMD EPYC).", "HSE06 levels in VASP, 4 runs (109 to 114 atoms): 143 to 200 s each on 16 vCPUs (AMD EPYC, Intel Xeon).", "r²SCAN optical spectrum in VASP, 4 runs (109 to 114 atoms): 626 to 834 s each on 16 vCPUs (AMD EPYC, Intel Xeon).", "r²SCAN response to a field in VASP, 3 runs (109 to 114 atoms): 1,521 to 2,798 s each on 16 vCPUs (AMD EPYC, Intel Xeon).", "r²SCAN+rVV10 force constants in VASP, 3 runs (109 to 114 atoms): 735 to 1,147 s each on 16 vCPUs (AMD EPYC, Intel Xeon)."]}